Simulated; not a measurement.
{"step": "Ir(acac)(CO)* → Ir(acac)* + CO*", "abbreviations": {"acac": "acetylacetonate, C5H7O2"}, "face": "Ir(211)", "about": "Part of a network of reactions for the thermal atomic layer deposition of Ir on itself. The slab was cut from the crystal at rev-vdW-DF2's lattice (a = 3.859 Å), and is 8.5 Å thick, with its lowest 50% of atoms held. It has (111) terraces three atoms wide, between (100) steps. In rev-vdW-DF2's tests of this slab with Cl, CO and an adatom, a finer k-mesh than the energies' moved an energy of adsorption by up to 0.008 eV (0.4%), a wider cell (where the site was the same) by 0.009 eV (0.5%), and more held layers by 0.02 eV (1.2%), where the percentages are of those energies' mean size.", "method": "Plane-wave PAW DFT in our DFT code. rev-vdW-DF2 made the structures and vibrations, from starts that learned potentials proposed, and r²SCAN+rVV10, optB88-vdW and RPBE are single points on those structures. optB88-vdW is close kin to rev-vdW-DF2, so their agreement shows little, and RPBE has no dispersion, so it binds large fragments too weakly. A star marks what is adsorbed. Each fragment is alone in its cell on a clean face, where a film that grows is crowded and rough. Energies are electronic, with no zero-point energy unless they say so. The slab is Ir120, with its lowest 60 atoms held, in a cell of 1.82 nm² by 25 Å, with a dipole correction. Its k-mesh is 2×2 shifted for structures and 2×2 shifted for energies, which are extrapolated from a Gaussian smearing of 0.2 eV. Each energy had a search for lower electronic states. rev-vdW-DF2's also tested for a magnet, and the other methods have spin only where it found one. Wavenumbers are with the slab held still, so by the reduced mass the stretch of a bond to one of its atoms is too low, by up to about half where that atom is much the lighter. Reactants and products are each at their lowest found, and apart, from runs that aren't among those timed here. Atoms count as bonded within 1.22 times the sum of their covalent radii plus 0.1 Å, and hollows of different stacking aren't told apart.", "search": "The learned potential PET-MAD began 18 scans and 40 guesses with the bonds half made, and refined the lowest, which it also tried at 24 other places. Another learned potential climbed from 32 copies of the lowest tops. DFT tried 2 of the lowest paths, and a lower one may exist. Moves between sites and conformers are taken to be faster than the step. One calculator jumped between all these structures, which is the likely cause of any warning on its trajectory's energy.", "known_errors": ["Against 15 barriers of small molecules on Ru, Rh, Ir and NiAl, derived from measurements (three are those of functionals that match molecular beams, one of them RPBE), the mean absolute error was 0.41 eV (46% of the mean size) in rev-vdW-DF2, 0.50 (55%) in r²SCAN+rVV10, 0.35 (39%) in optB88-vdW and 0.16 (18%) in RPBE. On average rev-vdW-DF2 put the 7 from the gas 0.56 eV (77%) too low, the 5 splittings on the surface 0.29 eV (31%) too low and the 3 recombinations 0.28 eV (22%) too high. In rev-vdW-DF2, 29 differences between them of over 0.2 eV (0.87 on average) were 58% off, and 86% had the right sign. So rev-vdW-DF2 missed our pass mark (0.2 eV and 25%, with differences under 50% off and 85% right in sign). RPBE met it. Trends between faces are barely tested. No measured case had a halogen, a precursor or a large ligand, or was on Mo or a silicide.", "In all 26 whole reactions that were checked against tabulated enthalpies (of metal halides, carbonyls and RuO₄), all four methods put the way from the gaseous precursor to the film too far uphill, by a mean 1.6 to 1.9 eV a molecule (47% to 57% of the mean size). Their spread doesn't show this error, and how it's shared among the steps is unknown.", "A random 162 steps were searched again on PET-MAD alone, about three times as hard and from another seed. In rev-vdW-DF2 its top was over 0.1 eV lower (about 14% of a typical barrier) in 24, and that much higher in 11. Only 10 of the lower ones were converged saddles that lead to the products, and those were at most 0.5 eV lower.", "As a test of the program alone, VASP made r²SCAN+rVV10 single points on the same structures for 1099 steps of smaller fragments without spin. Its barriers differed from our DFT code's by a mean 0.004 eV (0.6% of their mean size), and by at most 0.03."], "outcome": "The top is a saddle that was converged on DFT's forces, with a negative curvature along its mode. DFT relaxations from its two sides gave the structures before and after it. Those could stop at 0.05 eV/Å, so either may be a shelf and no true minimum.", "top_above_the_reactants_eV": {"rev-vdW-DF2": 0.15, "r²SCAN+rVV10": 0.15, "optB88-vdW": 0.16, "RPBE": 0.23, "range": "0.08 eV, 46% of their mean size (0.01 eV without RPBE)"}, "reaction_energy_eV": {"rev-vdW-DF2": -0.35, "r²SCAN+rVV10": -0.43, "optB88-vdW": -0.31, "RPBE": -0.53, "range": "0.22 eV, 54% of their mean size (0.12 eV without RPBE)", "signs": "agree"}, "rates": {"about": "By transition-state theory, at kT/h over the highest in free energy of the top and the two sides, with no tunnelling, diffusion or count of equivalent paths. Where two fragments meet, a constant is per site, and is to be multiplied by both coverages. The adsorbate's atoms vibrate harmonically on a rigid slab, with imaginary modes and those under 50 cm⁻¹ raised to that, which understates the entropy of what is loosely bound.", "°C": [200, 300, 400], "forward": {"rev-vdW-DF2_zero_point_change_to_the_top_eV": -0.04, "rev-vdW-DF2_prefactor_over_the_top_at_300_°C_per_s": "4.2e+12", "log10_rate_constant_per_s": {"rev-vdW-DF2": [11.4, 11.7, 11.8], "r²SCAN+rVV10": [11.4, 11.7, 11.9], "optB88-vdW": [11.3, 11.6, 11.8], "RPBE": [10.5, 10.9, 11.2], "range": [0.9, 0.8, 0.7], "range_without_RPBE": [0.1, 0.1, 0.1]}}, "backward": {"rev-vdW-DF2_zero_point_change_to_the_top_eV": -0.05, "rev-vdW-DF2_prefactor_over_the_top_at_300_°C_per_s": "2.6e+12", "log10_rate_constant_per_s": {"rev-vdW-DF2": [7.6, 8.5, 9.1], "r²SCAN+rVV10": [6.7, 7.8, 8.5], "optB88-vdW": [7.9, 8.7, 9.3], "RPBE": [4.8, 6.1, 7.1], "range": [3.1, 2.6, 2.2], "range_without_RPBE": [1.2, 0.9, 0.8]}}}, "in_rev-vdW-DF2": {"apart": {"Ir(acac)(CO)*": "Ir to 5 Ir; C to 1 Ir (×2); O to 1 Ir", "Ir(acac)*": "Ir to 5 Ir; C to 1 Ir (×2); O to 1 Ir", "CO*": "C to 1 Ir"}, "along_the_path": {"before": {"eV_against_the_top_on_the_structures_mesh": -0.09, "parting_Ir1–C16_Å": 2.04, "bonded": "Ir to 5 Ir; C to 1 Ir (×3); O to 1 Ir"}, "top": {"eV_against_the_top_on_the_structures_mesh": 0.0, "parting_Ir1–C16_Å": 2.36, "bonded": "Ir to 5 Ir; C to 1 Ir (×3); O to 1 Ir"}, "after": {"eV_against_the_top_on_the_structures_mesh": -0.3, "parting_Ir1–C16_Å": 3.31, "bonded": "Ir to 5 Ir; C to 1 Ir (×3); O to 1 Ir"}}, "at_the_top": {"bonds_to_the_slab_Å": {"Ir1–Ir(s)": [2.6, 2.61, 2.7, 2.7, 2.71], "C6–Ir(s)": [2.22], "O7–Ir(s)": [2.0], "C8–Ir(s)": [2.19], "C16–Ir(s)": [1.91]}, "own_bonds_Å": {"C2–C6": 1.51, "C6–O7": 1.36, "C6–C8": 1.46, "C8–C10": 1.47, "C10–C11": 1.5, "Ir1–O15": 2.13, "C10–O15": 1.28, "Ir1–C16": 2.36, "C16–O17": 1.17}, "bader_charge_e": -0.51, "bader_charges_e": {"Ir1": 0.25, "C2": 0.04, "C6": 0.52, "O7": -0.97, "C8": -0.11, "C10": 0.79, "C11": -0.01, "O15": -1.09, "C16": 0.83, "O17": -1.08}, "work_function_eV": {"clean": 5.53, "with_it": 5.23}, "d_band_centre_of_the_bonded_atoms_when_clean_eV": -2.05, "largest_move_of_a_slab_atom_Å": 0.16, "wavenumbers_cm-1": "222i 44 78 82 99 101 112 122 134 139 166 211 216 219 237 320 327 386 396 419 437 489 536 582 592 766 843 871 962 977 989 1000 1117 1217 1227 1326 1345 1351 1382 1408 1410 1415 1425 1871 2918 2929 2975 2999 3028 3036 3081", "structure_Å": "Ir1 0.00 0.00 0.81; C2 5.65 3.02 2.65; H3 6.02 1.98 2.63; H4 6.35 3.65 2.08; H5 5.64 3.37 3.70; C6 4.26 3.14 2.09; O7 3.82 4.42 1.99; C8 3.35 2.01 2.19; H9 3.79 1.08 2.57; C10 1.88 1.99 2.26; C11 1.03 3.20 2.48; H12 1.57 4.14 2.34; H13 0.13 3.17 1.86; H14 0.69 3.14 3.53; O15 1.31 0.85 2.26; C16 -1.91 0.78 1.97; O17 -1.93 0.89 3.14; Ir(s) -0.21 1.37 -1.39; Ir(s) 0.33 -1.37 -1.37; Ir(s) 2.20 0.38 -0.71; Ir(s) -2.45 0.92 0.14; Ir(s) -1.87 -1.79 0.03; Ir(s) 4.00 2.18 0.10; Ir(s) 3.52 4.89 0.07"}}, "notes": ["Whatever has over nine atoms other than H is in a wider cell than the rest. Each energy is taken against its own cell's clean slab."], "run_times": ["a search for a fragment's poses with the learned potential PET-MAD (137 atoms): 1,297 s on 16 vCPUs (AMD EPYC).", "a search for a step's saddles with the learned potential PET-MAD (137 atoms): 1,214 s on 16 vCPUs (AMD EPYC).", "rev-vdW-DF2 search for a saddle and its ends in our DFT code, with the learned potential PET-MAD choosing the steps (137 atoms): 2,985 s on 16 vCPUs (Intel Xeon).", "rev-vdW-DF2 relaxation of a slab in our DFT code (120 atoms): 117 s on 16 vCPUs (AMD EPYC).", "rev-vdW-DF2 single point on a slab in our DFT code, with a search for lower electronic states, 3 runs (120 to 137 atoms): 74 to 692 s each on 16 vCPUs (AMD EPYC).", "r²SCAN+rVV10 single point on a slab in our DFT code, with a search for lower electronic states, 2 runs (120 to 137 atoms): 294 to 343 s each on 16 vCPUs (AMD EPYC).", "optB88-vdW single point on a slab in our DFT code, with a search for lower electronic states, 2 runs (120 to 137 atoms): 95 to 106 s each on 16 vCPUs (AMD EPYC).", "RPBE single point on a slab in our DFT code, with a search for lower electronic states, 2 runs (120 to 137 atoms): 78 to 81 s each on 16 vCPUs (AMD EPYC).", "searches for saddles and their ends with a learned potential, and not DFT (137 atoms): 74 s on one shared H100.", "rev-vdW-DF2 force constants of an adsorbate by finite differences in our DFT code, 3 runs (137 atoms): 1,316 to 4,356 s each on 16 vCPUs (AMD EPYC, Intel Xeon)."]}